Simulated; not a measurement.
{"series": "Responses to fields and strains: ZrO2 with n Mn on cation sites and n anion vacancies, in a cell of 32 formula units, stress-free", "what_changes": "the number n", "about": "These values are gathered from the members' own records, and the series may have further members that aren't given here. A pair of members is compared in the methods that have both. The methods disagree on it if two put it in opposite orders, each by more than any stated margin, and it's otherwise too close to tell if one is within that margin. Signs are counted likewise. A percentage is null where the mean size is within the margin. Agreement between methods doesn't show that they're right.", "quantities": [{"quantity": "the polar phase's mean static permittivity", "methods_and_checks": ["DFT, for one domain at 0 K, from structures that the learned potential PET-MAD proposed. Each functional has its own relaxations. Against measurements, the static permittivity of stress-free cells in r²SCAN+rVV10 had errors of −31 to +145% (8 values) in HfO2 and its alloys and −11 to +27% (6 values) in ZrO2 and its alloys."], "members": [{"member": "n = 0 (Zr32O64)", "r²SCAN+rVV10": 25.0, "r²SCAN": 25.8, "PBEsol": 26.4, "LDA": 24.5, "HSE06": 24.8}, {"member": "n = 1 (Zr31MnO63)", "r²SCAN+rVV10": 24.9, "r²SCAN": 25.7, "PBEsol": 26.3, "LDA": 24.7, "HSE06": 24.7}, {"member": "n = 2 (Zr30Mn2O62)", "r²SCAN+rVV10": 24.7, "r²SCAN": 25.4, "PBEsol": 26.2, "LDA": 24.7, "HSE06": 24.4}, {"member": "n = 3 (Zr29Mn3O61)", "note": "Its own record lists a doubt. Of two searches for the stress-free polar phase, before any neutral vacancy was added, the less distorted cell was kept, which lay 20% of the way to another phase or variant. The other, at 28%, was 5 meV per formula unit lower in r²SCAN+rVV10.", "r²SCAN+rVV10": 27.0, "r²SCAN": 27.2, "PBEsol": 28.0, "LDA": 28.6, "HSE06": 25.9}], "agreement": {"margin": 0.3, "all methods": {"on_each_member's_sign": {"agree": 4, "disagree": 0}, "on_each_pair's_order": {"agree": 3, "disagree": 0, "too_close_to_tell": 3}}, "r²SCAN against r²SCAN+rVV10": {"on_each_member's_sign": {"agree": 4, "disagree": 0}, "on_each_pair's_order": {"agree": 3, "disagree": 0, "too_close_to_tell": 3}, "mean_difference": 0.625, "mean_absolute_difference_as_percent_of_the_mean_size": 2.5, "mean_absolute_difference_in_changes_between_members_as_percent_of_their_mean_size": 27.1}, "PBEsol against r²SCAN+rVV10": {"on_each_member's_sign": {"agree": 4, "disagree": 0}, "on_each_pair's_order": {"agree": 3, "disagree": 0, "too_close_to_tell": 3}, "mean_difference": 1.33, "mean_absolute_difference_as_percent_of_the_mean_size": 5.2, "mean_absolute_difference_in_changes_between_members_as_percent_of_their_mean_size": 21.4}, "LDA against r²SCAN+rVV10": {"on_each_member's_sign": {"agree": 4, "disagree": 0}, "on_each_pair's_order": {"agree": 3, "disagree": 0, "too_close_to_tell": 3}, "mean_difference": 0.225, "mean_absolute_difference_as_percent_of_the_mean_size": 2.3, "mean_absolute_difference_in_changes_between_members_as_percent_of_their_mean_size": 92.9}, "HSE06 against r²SCAN+rVV10": {"on_each_member's_sign": {"agree": 4, "disagree": 0}, "on_each_pair's_order": {"agree": 3, "disagree": 0, "too_close_to_tell": 3}, "mean_difference": -0.45, "mean_absolute_difference_as_percent_of_the_mean_size": 1.8, "mean_absolute_difference_in_changes_between_members_as_percent_of_their_mean_size": 40.0}}}, {"quantity": "the polar phase's e33, in C/m²", "methods_and_checks": ["DFT, for one domain at 0 K, from structures that the learned potential PET-MAD proposed. Each functional has its own relaxations. Signs are for an axis along the polarisation, as counted from the fluorite structure. This quantity wasn't checked against measurements in HfO2 or ZrO2."], "members": [{"member": "n = 0 (Zr32O64)", "r²SCAN+rVV10": -1.66, "r²SCAN": -1.48, "PBEsol": -1.56, "LDA": -1.78, "HSE06": -1.41}, {"member": "n = 1 (Zr31MnO63)", "r²SCAN+rVV10": -1.48, "r²SCAN": -1.3, "PBEsol": -1.41, "LDA": -1.64, "HSE06": -1.21}, {"member": "n = 2 (Zr30Mn2O62)", "r²SCAN": -1.11, "PBEsol": -1.26, "LDA": -1.5, "HSE06": -1.01}, {"member": "n = 3 (Zr29Mn3O61)", "note": "Its own record lists a doubt. Of two searches for the stress-free polar phase, before any neutral vacancy was added, the less distorted cell was kept, which lay 20% of the way to another phase or variant. The other, at 28%, was 5 meV per formula unit lower in r²SCAN+rVV10.", "r²SCAN": -0.57, "PBEsol": -0.7, "LDA": -0.61, "HSE06": -0.52}]}, {"quantity": "the polar phase's d33 with its plane clamped, in pm/V", "methods_and_checks": ["DFT, for one domain at 0 K, from structures that the learned potential PET-MAD proposed. Each functional has its own relaxations. Signs are for an axis along the polarisation, as counted from the fluorite structure. This quantity wasn't checked against measurements in HfO2 or ZrO2."], "members": [{"member": "n = 0 (Zr32O64)", "r²SCAN+rVV10": -4.43, "r²SCAN": -3.9, "PBEsol": -4.29, "LDA": -4.76, "HSE06": -3.56}, {"member": "n = 1 (Zr31MnO63)", "r²SCAN+rVV10": -3.99, "r²SCAN": -3.48, "PBEsol": -3.95, "LDA": -4.46, "HSE06": -3.12}, {"member": "n = 2 (Zr30Mn2O62)", "r²SCAN": -3.04, "PBEsol": -3.6, "LDA": -4.13, "HSE06": -2.67}, {"member": "n = 3 (Zr29Mn3O61)", "note": "Its own record lists a doubt. Of two searches for the stress-free polar phase, before any neutral vacancy was added, the less distorted cell was kept, which lay 20% of the way to another phase or variant. The other, at 28%, was 5 meV per formula unit lower in r²SCAN+rVV10.", "r²SCAN": -1.47, "PBEsol": -1.88, "HSE06": -1.28}]}, {"quantity": "the tetragonal phase's mean static permittivity", "methods_and_checks": ["DFT, for one domain at 0 K, from structures that the learned potential PET-MAD proposed. Each functional has its own relaxations. Against measurements, the static permittivity of stress-free cells in r²SCAN+rVV10 had errors of −31 to +145% (8 values) in HfO2 and its alloys and −11 to +27% (6 values) in ZrO2 and its alloys."], "members": [{"member": "n = 0 (Zr32O64)", "r²SCAN+rVV10": 48.7, "r²SCAN": 56.8, "PBEsol": 51.5, "LDA": 40.2, "HSE06": 52.3}, {"member": "n = 1 (Zr31MnO63)", "r²SCAN+rVV10": 47.0, "r²SCAN": 55.2, "PBEsol": 50.8, "LDA": 39.6, "HSE06": 51.7}, {"member": "n = 2 (Zr30Mn2O62)", "r²SCAN+rVV10": 40.4, "r²SCAN": 44.1, "PBEsol": 44.8, "LDA": 37.3, "HSE06": 41.9}, {"member": "n = 3 (Zr29Mn3O61)", "note": "Its own record lists a doubt. In the tetragonal phase the DFT code warned of lower_energy_magnetic_state.", "r²SCAN+rVV10": 40.7, "r²SCAN": 42.5, "PBEsol": 44.3, "LDA": 40.5, "HSE06": 39.7}], "agreement": {"margin": 0.4, "all methods": {"on_each_member's_sign": {"agree": 4, "disagree": 0}, "on_each_pair's_order": {"agree": 3, "disagree": 2, "too_close_to_tell": 1}}, "r²SCAN against r²SCAN+rVV10": {"on_each_member's_sign": {"agree": 4, "disagree": 0}, "on_each_pair's_order": {"agree": 5, "disagree": 0, "too_close_to_tell": 1}, "mean_difference": 5.45, "mean_absolute_difference_as_percent_of_the_mean_size": 12.3, "mean_absolute_difference_in_changes_between_members_as_percent_of_their_mean_size": 75.6}, "PBEsol against r²SCAN+rVV10": {"on_each_member's_sign": {"agree": 4, "disagree": 0}, "on_each_pair's_order": {"agree": 5, "disagree": 0, "too_close_to_tell": 1}, "mean_difference": 3.65, "mean_absolute_difference_as_percent_of_the_mean_size": 8.3, "mean_absolute_difference_in_changes_between_members_as_percent_of_their_mean_size": 16.0}, "LDA against r²SCAN+rVV10": {"on_each_member's_sign": {"agree": 4, "disagree": 0}, "on_each_pair's_order": {"agree": 3, "disagree": 1, "too_close_to_tell": 2}, "mean_difference": -4.8, "mean_absolute_difference_as_percent_of_the_mean_size": 10.9, "mean_absolute_difference_in_changes_between_members_as_percent_of_their_mean_size": 93.6}, "HSE06 against r²SCAN+rVV10": {"on_each_member's_sign": {"agree": 4, "disagree": 0}, "on_each_pair's_order": {"agree": 5, "disagree": 0, "too_close_to_tell": 1}, "mean_difference": 2.2, "mean_absolute_difference_as_percent_of_the_mean_size": 6.1, "mean_absolute_difference_in_changes_between_members_as_percent_of_their_mean_size": 61.5}}}, {"quantity": "the monoclinic phase's mean static permittivity", "methods_and_checks": ["DFT, for one domain at 0 K, from structures that the learned potential PET-MAD proposed. Each functional has its own relaxations. Against measurements, the static permittivity of stress-free cells in r²SCAN+rVV10 had errors of −31 to +145% (8 values) in HfO2 and its alloys and −11 to +27% (6 values) in ZrO2 and its alloys."], "members": [{"member": "n = 0 (Zr32O64)", "r²SCAN+rVV10": 19.8, "r²SCAN": 20.1, "PBEsol": 20.6, "LDA": 19.5, "HSE06": 19.2}, {"member": "n = 1 (Zr31MnO63)", "r²SCAN+rVV10": 19.4, "r²SCAN": 19.8, "PBEsol": 20.4, "LDA": 19.3, "HSE06": 19.0}, {"member": "n = 2 (Zr30Mn2O62)", "r²SCAN+rVV10": 19.3, "r²SCAN": 19.7, "PBEsol": 20.4, "LDA": 19.2, "HSE06": 19.0}, {"member": "n = 3 (Zr29Mn3O61)", "note": "Its own record lists a doubt. In LDA the monoclinic phase's gap is under 0.6 eV, where a functional's error in the gap can weigh heavily on the responses.", "r²SCAN+rVV10": 18.9, "r²SCAN": 19.3, "PBEsol": 20.0, "LDA": 18.9, "HSE06": 18.5}], "agreement": {"margin": 0.2, "all methods": {"on_each_member's_sign": {"agree": 4, "disagree": 0}, "on_each_pair's_order": {"agree": 3, "disagree": 0, "too_close_to_tell": 3}}, "r²SCAN against r²SCAN+rVV10": {"on_each_member's_sign": {"agree": 4, "disagree": 0}, "on_each_pair's_order": {"agree": 5, "disagree": 0, "too_close_to_tell": 1}, "mean_difference": 0.375, "mean_absolute_difference_as_percent_of_the_mean_size": 1.9, "mean_absolute_difference_in_changes_between_members_as_percent_of_their_mean_size": 10.7}, "PBEsol against r²SCAN+rVV10": {"on_each_member's_sign": {"agree": 4, "disagree": 0}, "on_each_pair's_order": {"agree": 3, "disagree": 0, "too_close_to_tell": 3}, "mean_difference": 1.0, "mean_absolute_difference_as_percent_of_the_mean_size": 5.2, "mean_absolute_difference_in_changes_between_members_as_percent_of_their_mean_size": 35.7}, "LDA against r²SCAN+rVV10": {"on_each_member's_sign": {"agree": 4, "disagree": 0}, "on_each_pair's_order": {"agree": 4, "disagree": 0, "too_close_to_tell": 2}, "mean_difference": -0.125, "mean_absolute_difference_as_percent_of_the_mean_size": 0.6, "mean_absolute_difference_in_changes_between_members_as_percent_of_their_mean_size": 32.1}, "HSE06 against r²SCAN+rVV10": {"on_each_member's_sign": {"agree": 4, "disagree": 0}, "on_each_pair's_order": {"agree": 3, "disagree": 0, "too_close_to_tell": 3}, "mean_difference": -0.425, "mean_absolute_difference_as_percent_of_the_mean_size": 2.2, "mean_absolute_difference_in_changes_between_members_as_percent_of_their_mean_size": 32.1}}}]}